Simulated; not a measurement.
{"formula": "MnTi(PO4)2", "space_group": "P2_1/m", "property": "refractive index and optical absorption", "method": {"name": "r²SCAN+U by independent particles, moved to HSE06's gap, without excitons, local fields, phonons or spin–orbit coupling", "program": "dft", "known_error": "We have no test on magnets, and in our tests on 54 other crystals with direct gaps over 1.2 eV, it missed the refractive index measured below the gap by 3% on average."}, "notes": ["In a magnet one shift for all transitions is crude, and those within an ion's own shell, which colour many such crystals, are missing.", "The onsets share the error of HSE06's gap. In our tests on 44 magnetic insulators of 3d metals, HSE06 missed the measured gap, mostly an edge of absorption, by 0.7 eV on average, and was usually too wide.", "The remaining notes are on the crystal's structure and ground state.", "In our tests on oxides of divalent Mn or Ni, the gap in r²SCAN with a U was mostly too narrow, by up to 1.8 eV.", "r²SCAN+U can choose the wrong magnetic order, or give one to a crystal that really has none."], "structure": {"cell": {"a": 4.931, "b": 5.931, "c": 9.993, "beta": 90.42}, "sites": [["Mn", "2e", 0.0437, 0.25, 0.2731], ["Ti", "2e", 0.4571, 0.25, 0.7786], ["P", "2e", 0.5683, 0.25, 0.0918], ["P", "2e", 0.8761, 0.25, 0.6027], ["O", "2e", 0.1739, 0.25, 0.6489], ["O", "2e", 0.2664, 0.25, 0.1024], ["O", "2e", 0.6524, 0.25, 0.9428], ["O", "2e", 0.8527, 0.25, 0.4542], ["O", "4f", 0.2797, 0.5537, 0.3266], ["O", "4f", 0.2952, 0.5441, 0.8364]], "relaxed_in": "r²SCAN+U (U = 1.7 eV on Mn and 1.4 eV on Ti)", "starting_structure": "a calculated one from the Materials Project"}, "values": {"refractive_index_at_long_wavelengths": 1.84, "electronic_permittivity": 3.4, "refractive_index_at_589_nm": 1.91, "refractive_index_at_589_nm_by_polarisation": {"at 35° from a": 1.88, "along b": 1.91, "at 35° from c": 1.94}, "birefringence_at_long_wavelengths": 0.051, "birefringence_at_589_nm": 0.051, "abbe_number": 13, "onset_of_direct_absorption_at_1_per_μm_eV": 2.93, "onset_above_band_gap_eV": 0.03, "onset_of_direct_absorption_at_10_per_μm_eV": 3.11, "direct_absorption_at_589_nm_per_μm": 0, "efficiency_of_an_ideal_solar_cell_0.5_μm_thick_by_direct_absorption_percent": 4.5}, "ground_state": {"method": "r²SCAN+U", "program": "dft", "energy_above_hull_meV_per_atom": 29, "magnetic_order": "antiferromagnetic"}, "notes_on_the_results": {"notes": ["Every transition is moved up by 0.99 eV, which makes the least direct gap 2.91 eV, as in HSE06. That is also its band gap.", "The transition across r²SCAN+U's least direct gap is forbidden or nearly so: its Kane energy 2|p|²/m is under 0.01 eV. No transition at that point up to 3.0 eV higher has a mean Kane energy of 1 eV.", "Some polarisation reaches 1 per μm at 2.91 eV, and at 3.01 eV all of them do, a spread of 0.10 eV. The first polarisation lies nearly perpendicular to the ac plane and the last at 12° from c, 80° apart.", "Up to 10 eV, the mean ε₂, smoothed by 0.1 eV, has 6 peaks, of which the lowest in energy and the most prominent are 1.1 at 3.2 eV, 3.1 at 5.2 eV, 2.1 at 7.7 eV and 2.2 at 8.5 eV.", "Sunlight (AM1.5G) offers 2.4 mA/cm² above the band gap of 2.91 eV, of which a film 500 nm thick on a mirror, with no reflection at its front, absorbs 1.9. With only the radiative loss of a perfect absorber with that gap, a film's efficiency would be 4.5%.", "The remaining notes are on the crystal's structure and ground state.", "Another structure of this formula, one from the Materials Project in space group R3, lies 15 meV per atom below the crystal."]}, "run_times": {"this_property": ["HSE06 single point with band energies (48 atoms, 18 k-points, bands at 9 k-points, spin-polarised): 95 s on 32 vCPUs (AMD EPYC).", "r²SCAN+U single point with independent-particle optics (48 atoms, 64 k-points, 341 bands, k·p interpolation between the k-points, spin-polarised): 4.3 min on 16 vCPUs (AMD EPYC).", "r²SCAN+U single point with independent-particle optics (48 atoms, 64 k-points, 1 k-point for the optics, 106 empty bands, spin-polarised): 2.6 min on 16 vCPUs (AMD EPYC).", "Together these used 2.7 vCPU-hours."]}}